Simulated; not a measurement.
{"formula": "SrGa2O4", "space_group": "P2_1/c", "property": "point defect", "of": {"defect": "Ga vacancy", "site": ["Ga", "4e", 0.3486, 0.1371, 0.5677]}, "method": {"name": "HSE06 supercell at one k-point, with the atoms relaxed from where r²SCAN left them after a search in PBEsol, and corrected for its size", "program": "VASP 6.6.1, with our DFT code for the band gap and the permittivities, and pydefect 0.10.1 for the correction", "known_error": "This sort of defect wasn't checked systematically, but donors' levels deeper than 0.1 eV were 0.3 eV from measured ones on average, and anion vacancies' 0.5 eV; those tests had no relaxation in the hybrid."}, "notes": ["An element's sites are numbered in the order in which the structure lists them.", "The remaining notes are on the crystal's structure and ground state.", "The gap in r²SCAN is typically 20 to 30% too narrow, by our tests."], "caution": "Some of these results are doubtful; see the notes after them.", "values": {"stable_charges": null, "transition_levels": null}, "structure": {"cell": {"a": 8.119, "b": 10.752, "c": 12.002, "beta": 131.05}, "sites": [["Sr", "4e", 0.2035, 0.1532, 0.1994], ["Sr", "4e", 0.2208, 0.6089, 0.2256], ["Ga", "4e", 0.1683, 0.1144, 0.905], ["Ga", "4e", 0.2585, 0.6142, 0.9296], ["Ga", "4e", 0.3486, 0.1371, 0.5677], ["Ga", "4e", 0.4025, 0.6348, 0.593], ["O", "4e", 0.0829, 0.5353, 0.7498], ["O", "4e", 0.1056, 0.2413, 0.4542], ["O", "4e", 0.1852, 0.7164, 0.4163], ["O", "4e", 0.2449, 0.5197, 0.0524], ["O", "4e", 0.3165, 0.0266, 0.0794], ["O", "4e", 0.3144, 0.1165, 0.8355], ["O", "4e", 0.4524, 0.135, 0.472], ["O", "4e", 0.4637, 0.7176, 0.7516]], "relaxed_in": "r²SCAN", "starting_structure": "a calculated one from the Materials Project"}, "ground_state": {"method": "r²SCAN", "program": "our DFT code", "energy_above_hull_meV_per_atom": 0, "magnetic_order": "none"}, "notes_on_the_results": {"notes": ["Charges from +3 to −3 were calculated, in a supercell of 112 atoms whose images lie 12.0 Å apart. There, at one mean-value k-point, away from Γ, VASP relaxed 168 defect structures with PBEsol, and then, with r²SCAN, the best at each charge that the defect held. A relaxation stops, often at its first step in the second functional, once it is predicted to gain under 4 meV more in the first or 8 meV in the second, and that gain is counted. One that runs out of steps may have up to 50 meV left. The size correction (after Kumagai and Oba) uses a static permittivity of 8.9 to 13.2 by axis. Each of three sites of Ga had its own search through the charges. The numbers here are for the site Ga3, on which the defect costs least in r²SCAN, to within 0.1 eV, in mid-gap. Of the four sites that Ga has, only three were calculated.", "VASP then relaxed the perfect cell and seven of the defect's structures in HSE06, on the same lattice. The perfect cell's atoms moved by up to 0.02 Å, which gained 0.08 eV, and the defect's structures were given the same moves beforehand. The valence-band top is the perfect cell's highest level, moved by r²SCAN's step from its k-point to the true top. The gap of 4.57 eV is HSE06's by our DFT code on r²SCAN's structure, plus the 0.04 eV by which relaxing widened it at the cell's k-point.", "With r²SCAN, VASP also ran the states that are stable or nearly so in a larger supercell, of 224 atoms whose images lie 16.1 Å apart, but not every run there finished and came to rest. So they all keep the first cell's energies.", "Its levels in HSE06 aren't settled, since not every run finished soundly.", "Counting from the valence-band top, the study from r²SCAN's energies, in HSE06's gap of 4.53 eV on r²SCAN's structure, has (+2/+1) at 1.03 eV; (+1/0) at 1.58 eV; (0/−1) at 1.88 eV; (−1/−3) at 2.76 eV.", "These further numbers aren't settled. By HSE06's own states, at +2, +1, 0, −1, −2 and −3, (+2/+1) lies 1.06 eV above the valence-band top, (+1/0) lies 1.77 eV above the valence-band top, (0/−1) lies 1.88 eV above the valence-band top and (−1/−3) lies 1.74 eV below the conduction-band bottom."]}, "run_times": {"this_property": ["Our DFT code, r²SCAN single point (56 atoms, 16 k-points): 11 s on 16 vCPUs (AMD EPYC).", "Our DFT code, HSE06 single point with band energies (56 atoms, 8 k-points, bands at 5 k-points): 5.8 min on 32 vCPUs (AMD EPYC).", "Our DFT code, r²SCAN single point with band energies (56 atoms, 36 k-points, bands at 4 k-points): 20 s on 16 vCPUs (AMD EPYC).", "Our DFT code, r²SCAN DFPT Γ-point phonons, permittivity and Born charges with their ground state (56 atoms, 16 k-points, further k-points of its own for the field's response): 9.4 min on 16 vCPUs (AMD EPYC).", "pydefect, finite-size charge corrections, 194 runs: 2 to 4 s each on 4 vCPUs, summing to 8.4 min.", "Its runs, timed or not, include those on the perfect crystal, and the semilocal search for the defect's structures."]}}